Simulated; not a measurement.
{"formula": "Sc4Pt2In", "space_group": "P6_3/mmc", "property": "relaxed structure and formation energy", "method": {"name": "r²SCAN", "program": "dft", "known_error": "On alloys and other crystals with few anions or none in our tests, it missed measured formation enthalpies by 0.05 eV per atom and volumes by 1.5% on average. Its competing phases and elements may have used any of our builds. Put on one zero, their energies agreed within 0.13 meV per atom in nine of ten, but about one magnetic run in fifty ended in another state."}, "notes": ["A learned potential took the relaxation's first steps, and DFT finished it. No distortion of lower symmetry was looked for, except any that an order of spins or orbitals brings, so the crystal may be unstable against one.", "The values with spin–orbit coupling rest on a further run, with no atom moved. All the others leave it out.", "The hull is built from a list of measured and predicted phases of these elements, in the same method. Most of those were relaxed by a learned potential and then loosely by DFT, which in a few left the potential's cell as it was.", "In our tests the cohesive energies of 22 transition metals missed by 0.4 eV per atom on average, and a compound carries its elements' errors in proportion.", "The states at the Fermi level are averaged over about 0.1 eV.", "A label such as Sc1 counts that element's sites, in the structure's order.", "The formation energy is relative to hcp Sc (ferromagnetic in r²SCAN, unlike the real metal; the moments lower that metal by about 40 meV per Sc atom), fcc Pt and tetragonal In.", "Our list of phases has no other structure of this formula, so none was compared."], "values": {"formation_energy_eV_per_atom": -0.926, "energy_above_hull_meV_per_atom": 79, "cohesive_energy_eV_per_atom": 5.19, "band_gap_eV": 0.0, "states_at_fermi_level_per_eV_per_atom": 0.66, "unenhanced_sommerfeld_coefficient_mJ_per_K2_per_mol_of_atoms": 1.56, "density_g_per_cm3": 8.04, "volume_Å3_per_atom": 20.2, "magnetic_order": "none", "formation_energy_with_spin_orbit_eV_per_atom": -0.918, "band_gap_with_spin_orbit_eV": 0.0, "states_at_fermi_level_with_spin_orbit_per_eV_per_atom": 0.7, "dimensions_of_bonding": 3, "is_polar": false, "nearest_neighbours_Å": {"Sc–Pt": 2.7, "Sc–In": 2.76}, "neighbours": {"Sc1": "6 Pt at 2.88 Å, 6 Sc at 3.32 Å and 2 In at 3.58 Å", "Sc2": "2 Pt at 2.73 Å, 3 In at 2.76 Å and 6 Sc at 3.26 Å", "Sc3": "4 Pt (1 at 2.70 and 3 at 2.93 Å), 7 Sc (3 at 3.26, 3 at 3.32 and 1 at 3.46 Å) and 3 In at 3.26 Å", "Pt": "8 Sc at 2.70 to 2.93 Å and 3 Pt at 3.24 Å", "In": "11 Sc (3 at 2.76, 6 at 3.26 and 2 at 3.58 Å)"}, "shortest_distances_of_other_pairs_Å": {"Pt–In": 3.88}, "lowest_mixture_of_other_formulas": [{"formula": "Sc2Pt", "space_group": "Pnma", "share_of_atoms": 0.381, "formation_energy_eV_per_atom": -1.047, "structure_is_from": "the Materials Project"}, {"formula": "Sc11Pt4In9", "space_group": "Cmmm", "share_of_atoms": 0.381, "formation_energy_eV_per_atom": -0.869, "structure_is_from": "Alexandria"}, {"formula": "Sc3Pt2", "space_group": "P-3m1", "share_of_atoms": 0.238, "formation_energy_eV_per_atom": -1.157, "structure_is_from": "OQMD"}], "energy_above_that_mixture_meV_per_atom": 79}, "structure": {"cell": {"a": 4.776, "c": 14.316}, "sites": [["Sc", "2a", 0, 0, 0], ["Sc", "2c", "1/3", "2/3", 0.25], ["Sc", "4f", "1/3", "2/3", 0.6292], ["Pt", "4f", "1/3", "2/3", 0.0591], ["In", "2b", 0, 0, 0.25]], "relaxed_in": "r²SCAN", "before_relaxation": {"source": "a calculated one from the Alexandria database", "space_group": "P6_3/mmc", "cell": {"a": 4.795, "c": 14.363}, "sites": [["Sc", "2a", 0, 0, 0], ["Sc", "2c", "1/3", "2/3", 0.25], ["Sc", "4f", "1/3", "2/3", 0.6297], ["Pt", "4f", "1/3", "2/3", 0.0596], ["In", "2b", 0, 0, 0.25]]}}, "notes_on_the_results": {"notes": ["No lower state came from starting with parallel or opposed spins."]}, "run_times": {"relaxation_and_ground_state": ["The learned potential PET-MAD, first guess at the structure, which DFT may not use (14 atoms): 7 s on 4 vCPUs (AMD EPYC).", "r²SCAN single point, 11 runs (14 atoms): from 11 s (192 k-points, light settings) to 39 s (484 k-points) on 4 vCPUs (Intel Xeon), summing to 4.5 min.", "r²SCAN single point (14 atoms, 192 k-points, spin-polarised, light settings): 11 s on 16 vCPUs (Intel Xeon).", "r²SCAN relaxation (14 atoms, 192 k-points, 5 steps): 9 s on 16 vCPUs (Intel Xeon).", "r²SCAN single point with band energies (14 atoms, 192 k-points, bands at 90 k-points): 9 s on 16 vCPUs (Intel Xeon).", "r²SCAN single point with density of states (14 atoms, 72 k-points, 576-point k-mesh for the density of states): 23 s on 4 vCPUs (Intel Xeon).", "r²SCAN+SOC single point with density of states (14 atoms, 72 k-points, 576-point k-mesh for the density of states): 29 s on 16 vCPUs (Intel Xeon).", "Together these used 36 vCPU-minutes."]}}